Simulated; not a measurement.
{"formula": "Sr2Pd4GaSn3", "space_group": "P-4m2", "property": "Bader charges", "method": {"name": "r²SCAN, with Bader's analysis of the density", "program": "our DFT code", "known_error": "In our tests on over 100 crystals, our DFT code's and VASP's mean charges of an element differed by 0.01 e in the median, and by about 0.3 e at most, in perchlorates, where our DFT code's match a calculation with all the electrons."}, "notes": ["Sites are numbered by element in the order of the structure's list, and are given only where an element's atoms differ by 0.05 e or more.", "A Bader charge is not an oxidation state: in a salt it's usually smaller, and in an alloy it also counts how the atoms share the space.", "Our own script averages the atoms' charges, and gives any maximum of the density on a bond between two like atoms of a non-metal or metalloid to those atoms.", "Electrons between the atoms, as in an electride, count as an atom's unless the density has a maximum there.", "The values leave out spin–orbit coupling."], "values": {"mean_charges_e": {"Sr": 1.43, "Pd": -0.89, "Ga": 0.17, "Sn": 0.17}, "charges_of_unlike_sites_e": {"Pd1": -0.76, "Pd2": -0.76, "Pd3": -1.02}, "mean_basin_volumes_Å3": {"Sr": 19.4, "Pd": 24.0, "Ga": 19.0, "Sn": 23.8}}, "structure": {"cell": {"a": 4.594, "c": 10.672}, "sites": [["Sr", "2g", 0, 0.5, 0.2504], ["Pd", "1a", 0, 0, 0], ["Pd", "1b", 0.5, 0.5, 0], ["Pd", "2g", 0, 0.5, 0.623], ["Ga", "1c", 0.5, 0.5, 0.5], ["Sn", "1d", 0, 0, 0.5], ["Sn", "2g", 0, 0.5, 0.8739]], "relaxed_in": "r²SCAN", "starting_structure": "a calculated one from the Alexandria database"}, "ground_state": {"method": "r²SCAN", "program": "our DFT code", "energy_above_hull_meV_per_atom": 26, "magnetic_order": "none"}, "run_times": {"this_property": ["Our DFT code, r²SCAN single point with Bader charges (10 atoms, 384 k-points): 39 s on 4 vCPUs (AMD EPYC)."]}}